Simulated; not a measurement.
{"formula": "KCa(CO3)F", "space_group": "P-6m2", "property": "phonon spectrum", "method": {"name": "harmonic phonons by finite displacements in r²SCAN", "program": "The DFT code for the forces and phonopy 4.13 for the interpolation, with our own scripts for the force constants and sums", "known_error": "In our tests of r²SCAN on insulators without moments, the highest optical frequency at Γ, without any longitudinal shift, was typically 1.3% from the measured one (91 crystals) and the entropy at 298 K 1.2% (62), with nine in ten within about 6 and 4%, but one soft polar mode was 30% too low."}, "notes": ["The force constants are from frozen waves at 12 distinct wavevectors, on a superlattice that is at least 17 Å across.", "The LO–TO splitting is from Born charges and ε∞ found by perturbation theory with r²SCAN.", "The optical frequencies at Γ are without the shift of the longitudinal modes.", "The sums over the modes are given whether or not the crystal survives to each temperature, and leave out anharmonicity and thermal expansion.", "An instability between the calculated wavevectors could be missed, as could a weak one to a uniform strain.", "The Debye temperature is that of a Debye spectrum with the same mean frequency, and can lie far from the usual one, which rests on the sound waves.", "The dispersion's lines are in the reciprocal axes of the conventional cell, and run from Γ up to the wave that doubles the primitive cell. A point with * is interpolated, which is least sure for the lowest branches, and can make a real mode imaginary. At ζ = 0 the longitudinal modes have their shift for that direction.", "The remaining notes are on the crystal's structure and ground state.", "The gap in r²SCAN is typically 20 to 30% too narrow, by our tests."], "structure": {"cell": {"a": 5.079, "c": 4.457}, "sites": [["K", "1a", 0, 0, 0], ["Ca", "1d", "1/3", "2/3", 0.5], ["C", "1f", "2/3", "1/3", 0.5], ["O", "3k", 0.8127, 0.1873, 0.5], ["F", "1c", "1/3", "2/3", 0]], "relaxed_in": "r²SCAN", "starting_structure": "a measured one from the Crystallography Open Database"}, "values": {"has_imaginary_modes": false, "highest_frequency_cm-1": 1557, "optical_frequencies_at_gamma_cm-1": [122, 122, 129, 149, 149, 157, 157, 176, 191, 199, 199, 398, 709, 709, 861, 1095, 1474, 1474], "highest_longitudinal_frequency_at_gamma_cm-1": 1557, "frequencies_at_zone_boundary_cm-1": {"L": [66, 84, 124, 133, 134, 142, 156, 170, 182, 203, 219, 226, 239, 325, 404, 708, 722, 865, 1087, 1464, 1508], "M": [86, 100, 103, 124, 127, 130, 145, 155, 170, 186, 198, 209, 249, 257, 398, 708, 725, 860, 1087, 1468, 1552], "A": [92, 92, 106, 106, 129, 132, 132, 165, 166, 166, 183, 198, 198, 337, 427, 709, 709, 868, 1095, 1471, 1471]}, "dispersion_cm-1": {"(ζ, 0, 0)": {"ζ = 0": [0, 0, 0, 122, 129, 137, 149, 149, 157, 157, 176, 191, 199, 316, 399, 709, 713, 861, 1095, 1474, 1557], "ζ = 1/8*": [27, 33, 60, 120, 135, 138, 147, 150, 158, 161, 174, 192, 201, 312, 399, 709, 714, 861, 1094, 1474, 1556], "ζ = 1/4": [53, 64, 101, 116, 136, 143, 144, 152, 167, 172, 180, 195, 203, 302, 398, 709, 719, 860, 1091, 1471, 1554], "ζ = 3/8*": [75, 87, 111, 119, 133, 133, 146, 154, 170, 180, 197, 206, 214, 284, 398, 708, 723, 860, 1088, 1469, 1553], "ζ = 1/2": [86, 100, 103, 124, 127, 130, 145, 155, 170, 186, 198, 209, 249, 257, 398, 708, 725, 860, 1087, 1468, 1552]}, "(ζ, ζ, 0)": {"ζ = 0": [0, 0, 0, 122, 129, 137, 149, 149, 157, 157, 176, 191, 199, 316, 399, 709, 713, 861, 1095, 1474, 1557], "ζ = 1/6*": [61, 75, 105, 118, 134, 144, 146, 154, 169, 174, 187, 195, 206, 295, 398, 710, 719, 860, 1090, 1473, 1552], "ζ = 1/4": [87, 99, 109, 121, 131, 134, 140, 174, 181, 182, 195, 208, 218, 270, 398, 712, 721, 860, 1087, 1477, 1546], "ζ = 1/3*": [102, 102, 115, 118, 123, 131, 137, 186, 187, 188, 192, 217, 227, 251, 398, 715, 719, 860, 1086, 1480, 1542], "ζ = 1/2": [86, 100, 103, 124, 127, 130, 145, 155, 170, 186, 198, 209, 249, 257, 398, 708, 725, 860, 1087, 1468, 1552]}, "(0, 0, ζ)": {"ζ = 0": [0, 0, 0, 122, 122, 129, 149, 149, 157, 157, 177, 199, 199, 231, 481, 709, 709, 866, 1095, 1474, 1474], "ζ = 1/8*": [27, 27, 61, 123, 123, 129, 146, 146, 158, 158, 191, 199, 199, 233, 477, 709, 709, 867, 1095, 1474, 1474], "ζ = 1/4": [53, 53, 108, 123, 123, 129, 138, 138, 162, 162, 198, 198, 205, 260, 464, 709, 709, 867, 1095, 1473, 1473], "ζ = 3/8*": [77, 77, 116, 116, 129, 133, 133, 144, 165, 165, 196, 198, 198, 309, 442, 709, 709, 868, 1095, 1471, 1471], "ζ = 1/2": [92, 92, 106, 106, 129, 132, 132, 165, 166, 166, 183, 198, 198, 337, 427, 709, 709, 868, 1095, 1471, 1471]}}, "density_of_states": {"bin_width_cm-1": 100, "percent_of_modes": [10, 40, 15, 2, 4, 0, 0, 10, 5, 0, 5, 0, 0, 0, 5, 4]}, "mean_frequency_cm-1": 431, "mean_frequency_by_element_cm-1": {"K": 134, "Ca": 213, "C": 1017, "O": 481, "F": 211}, "debye_temperature_of_the_mean_frequency_K": 827, "widest_gap_cm-1": 369, "branch_groups": [{"branches": 14, "range_cm-1": [0, 337], "kinetic_energy_percent": {"O": 38, "K": 21, "Ca": 20, "F": 16}}, {"branches": 1, "range_cm-1": [398, 481], "kinetic_energy_percent": {"F": 76, "Ca": 21}}, {"branches": 2, "range_cm-1": [708, 725], "kinetic_energy_percent": {"O": 92}}, {"branches": 1, "range_cm-1": [860, 868], "kinetic_energy_percent": {"C": 78, "O": 22}}, {"branches": 1, "range_cm-1": [1086, 1095], "kinetic_energy_percent": {"O": 100}}, {"branches": 2, "range_cm-1": [1464, 1557], "kinetic_energy_percent": {"C": 72, "O": 28}}], "zero_point_energy_meV_per_atom": 80.2, "vibrational_free_energy_meV_per_atom": {"50 K": 80, "100 K": 78, "200 K": 65, "298 K": 45, "600 K": -52, "1000 K": -233}, "vibrational_entropy_J_per_K_mol_atoms": {"50 K": 1.8, "100 K": 7.2, "200 K": 16.5, "298 K": 23.3, "600 K": 37.3, "1000 K": 48.9}, "isochoric_heat_capacity_J_per_K_mol_atoms": {"50 K": 4.5, "100 K": 10.9, "200 K": 15.8, "298 K": 18.1, "600 K": 21.8, "1000 K": 23.5}, "isochoric_specific_heat_at_298_K_J_per_g_K": 0.803, "mean_on_site_force_constant_N_per_m": {"K": 46, "Ca": 127, "C": 922, "O": 387, "F": 69}, "rms_displacement_along_one_axis_at_298_K_Å": {"K": 0.121, "Ca": 0.091, "C": 0.093, "O": 0.121, "F": 0.15}, "rms_displacement_along_one_axis_at_0_K_Å": {"K": 0.06, "Ca": 0.049, "C": 0.054, "O": 0.068, "F": 0.077}, "rms_displacement_by_axis_at_298_K_Å": {"K": {"c": 0.104, "perpendicular to c": 0.129}, "Ca": {"c": 0.082, "perpendicular to c": 0.095}, "C": {"c": 0.11, "perpendicular to c": 0.083}, "O": {"c": 0.157, "perpendicular to c": 0.098}, "F": {"c": 0.085, "perpendicular to c": 0.173}}}, "ground_state": {"method": "r²SCAN", "program": "dft", "energy_above_hull_meV_per_atom": 0, "magnetic_order": "none"}, "notes_on_the_results": {"notes": ["The zone's boundary is listed only where a wave doubles the cell. The softest mode there has 35% of its kinetic energy on F, 29% on O and 27% on K. F moves furthest."]}, "run_times": {"this_property": ["r²SCAN single point, 11 runs (7 atoms, 384 k-points): 10 to 21 s each on 4 vCPUs (AMD EPYC), summing to 3.6 min.", "r²SCAN single point, 80 runs: from 9 s (14 atoms, 192 k-points) to 24 s (28 atoms, 96 k-points) on 16 vCPUs (AMD EPYC), summing to 23 min.", "r²SCAN DFPT permittivity and Born charges with their ground state (7 atoms, 5×5×5 k-mesh, further k-points of its own for the field's response): 13 s on 4 vCPUs (AMD EPYC).", "phonopy, phonon spectrum and thermal properties from given force constants (7 atoms): 3 s on 4 vCPUs (AMD EPYC).", "phonopy, phonon density of states from given force constants (7 atoms): 2 s on 4 vCPUs (AMD EPYC).", "phonopy, phonon dispersion from given force constants (7 atoms): 2 s on 4 vCPUs (AMD EPYC).", "Together these used 6.5 vCPU-hours."]}}